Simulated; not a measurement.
{"formula": "In3AlSb4", "space_group": "I-42m", "property": "point defect", "of": {"defect": "O on Sb's site"}, "method": {"name": "r²SCAN+rVV10 supercell at one k-point, searched from several starting structures in PBEsol, corrected for its size, and set against HSE06's band edges", "program": "VASP 6.6.1, with our DFT code for the band edges and the permittivity, and pydefect 0.10.1 for the correction", "known_error": "Twenty donors' levels were 0.15 eV from measured ones on average, but the seven deeper than 0.1 eV were 0.4 off and the worst 1.4; formation energies were 0.5 eV off for Schottky and Frenkel pairs, nearly all in halides, and a like calculation of neutral oxygen vacancies was 0.8 eV off."}, "notes": ["Charges from +1 to −3 were calculated, in a supercell of 48 atoms whose images lie 12.0 Å apart. There, at one mean-value k-point, away from Γ, VASP relaxed 18 defect structures with PBEsol, and then, with r²SCAN+rVV10, the best at each charge that the defect held. A relaxation stops, often at its first step in the second functional, once it is predicted to gain under 4 meV more in the first or 8 meV in the second, and that gain is counted. One that runs out of steps may have up to 50 meV left. The size correction (after Kumagai and Oba) uses a static permittivity of 15.1 to 15.2 by axis.", "O₂ is taken as no richer than at 1000 K and 1 bar, and all else is at 0 K.", "Only the nearest neighbours are listed, so longer bonds may be left out.", "The remaining notes are on the crystal's structure and ground state.", "Without spin–orbit coupling, a narrow gap in r²SCAN+rVV10 of a compound of Sb, Te, Hg or Tl can be too wide as well as too narrow.", "With spin–orbit coupling a gap in r²SCAN+rVV10 is usually too narrow, so it needn't be nearer the real one than the gap without."], "structure": {"cell": {"a": 6.425, "c": 12.845}, "sites": [["In", "2a", 0, 0, 0], ["In", "4d", 0, 0.5, 0.25], ["Al", "2b", 0, 0, 0.5], ["Sb", "8i", 0.2395, 0.2395, 0.3792]], "relaxed_in": "r²SCAN+rVV10", "starting_structure": "a guess, made by putting other elements into another crystal's structure, and relaxing or resizing it with learned potentials"}, "values": {"host_band_gap_eV": 0.83, "stable_charges": [1, -1], "transition_levels": [{"charges": "+1/-1", "above_valence_band_eV": 0.32, "below_conduction_band_eV": 0.51}], "formation_energy_with_fermi_level_at_valence_band_top_eV": {"+1": 3.52, "0": 4.11, "-1": 4.16, "-2": 5.35, "-3": 6.72}, "formation_energy_with_fermi_level_in_mid_gap_eV": 3.75, "growth_for_these_energies": {"favours_the_defect": "most", "chemical_potentials_from_elements_at_0_K_eV": {"O": -5.56, "Sb": -0.4}, "in_equilibrium_with": ["elemental In", "solid InSb from the Materials Project", "solid InAlSb₂ from Alexandria", "solid Al₂O₃ from the Materials Project"]}, "capture_of_a_carrier": {"charge_before": 0, "captures": "hole", "zero_phonon_line_eV": 0.59, "relaxation_energy_eV": 0.37, "mean_phonon_energy_meV": 12, "huang_rhys_factor": 30.0, "classical_barrier_to_nonradiative_capture_eV": 0.03, "emission_peak_if_radiative_eV": null, "emission_width_at_300_K_eV": null}}, "ground_state": {"method": "r²SCAN+rVV10", "program": "our DFT code", "energy_above_hull_meV_per_atom": 1, "magnetic_order": "none"}, "notes_on_the_results": {"notes": ["Aligned by the mean electrostatic potential, HSE06's valence-band top lies 0.15 eV below r²SCAN+rVV10's, and its conduction-band bottom 0.09 eV above r²SCAN+rVV10's, whose gap is 0.59 eV with the supercell's settings. These values leave out spin–orbit coupling, which narrows the ground state's gap by 0.22 eV. Unless it is said below, a deep level stays put while those edges move, so its depth changes by that edge's shift.", "The level (+1/−1) takes more than one electron at once (negative U), and there the charge 0 lies 0.27 eV higher.", "At a charge of +1, it has 1 Al at 1.80 Å and 2 In at 2.29 Å, where Sb had 1 Al at 2.67 Å and 3 In at 2.82 Å (of which 1 In is now 4.13 Å away), and lies 0.7 Å off the site. At a charge of −1, it has 1 Al at 1.77 Å and 2 In at 2.22 to 2.34 Å, where Sb had 1 Al at 2.67 Å and 3 In at 2.82 Å (of which 1 In is now 3.34 Å away), and lies 0.9 Å off the site, and one In atom has moved 1.1 Å towards the defect's site.", "At a charge of 0 the defect can capture a hole from the valence-band top, which frees 0.59 eV. The atoms then move, by 9.4 amu^½ Å in mass-weighted distance, and give 0.37 eV to phonons, so the emission peaks at 0.22 eV. By the forces that set off that motion, the phonons' mean energy is 12 meV, and so the Huang–Rhys factor is 30. That makes the band 0.16 eV wide at half its height in the cold, and 0.33 eV at 300 K. The two states' parabolas cross 0.03 eV up, which is the classical barrier to capture without light. Any error in HSE06's gap passes into these energies. This capture is at the level (+1/0), 0.59 eV above the valence-band top and 0.24 eV below the conduction-band bottom. That isn't among the levels above, since the state at a charge of 0 misses being stable by 0.27 eV where it comes nearest. In that state, with one unpaired electron, it has 1 Al at 1.79 Å and 2 In at 2.29 Å, where Sb had 1 Al at 2.67 Å and 3 In at 2.82 Å (of which 1 In is now 3.31 Å away), and lies 0.6 Å off the site. Stiff modes rule the phonons' mean energy, so the Huang–Rhys factor is a lower bound. By these energies so much of what the capture frees goes to phonons that it would hardly give light, so its peak and width are only for information. In our tests in GaN, this method's emission peaks were 0.15 to 0.9 eV too low."]}, "run_times": {"this_property": ["Our DFT code, r²SCAN single point, 2 runs (8 atoms): 7 s (32 k-points) and 11 s (147 k-points) on 4 vCPUs (AMD EPYC).", "Our DFT code, r²SCAN single point with band energies, 3 runs (8 atoms): from 11 s (5×5×5 k-mesh, bands at 3 k-points) to 20 s (5×5×5 k-mesh, bands at 61 k-points) on 4 vCPUs, summing to 48 s.", "Our DFT code, HSE06 single point with band energies (8 atoms, 75 k-points, bands at 1 k-point): 52 s on 16 vCPUs (AMD EPYC).", "Our DFT code, r²SCAN DFPT Γ-point phonons, permittivity and Born charges with their ground state (8 atoms, 147 k-points, further k-points of its own for the field's response): 71 s on 16 vCPUs (AMD EPYC).", "pydefect, finite-size charge corrections, 21 runs: 2 to 4 s each on 4 vCPUs, summing to 50 s.", "Its runs, timed or not, include those on the perfect crystal, and any on an element, but not those behind its hull of competing phases."]}}